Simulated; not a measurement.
{"formula": "CuP2", "space_group": "P2_1/c", "property": "the gap in a hybrid that is tuned to an exact condition in this crystal", "method": {"name": "an optimally tuned hybrid, starting from the crystal as relaxed in r²SCAN", "program": "Our DFT code; Quantum ESPRESSO 7.5 and the patched development version 8.0dev_s227 for the tuning; Wannier90 4.0.3", "run_in": "an optimally tuned hybrid with spin–orbit coupling", "in_general": "It is a PBE-based variant of Wing et al.'s hybrid (arXiv:2012.03278). Exact exchange has a share 1/ε∞ at long range. At short range it is tuned until removing an electron from a valence Wannier function costs its level's depth. Elements beyond Ni bring spin–orbit coupling. On 16 simple solids' measured cells, ours missed measured gaps by 0.13 eV on average, 0.4 at worst, allowing for omitted zero-point motion. Quantum ESPRESSO gives the energies, Wannier90 the function, pydefect the images' term and our DFT code the bands. Our own scripts find the share and the function's level and spread, and take spin–orbit coupling and off-mesh edges from a simpler hybrid.", "caveats": ["With r²SCAN's permittivity in place of a hybrid's, this version's gaps lay 0.1 eV under the published method's on average in 16 solids, and 0.3 eV under at most."]}, "notes": ["The crystal as relaxed in r²SCAN was calculated, with no atom moved, in a hybrid based on PBE whose share of exact exchange changes smoothly with the distance between electrons, from one value to another, and is half-way at 1.3 Å. That distance, set by a range parameter of 0.2 per bohr, is held fixed. Quantum ESPRESSO and Wannier90 tuned the share, and our DFT code gave the bands."], "structure": {"cell": {"a": 5.769, "b": 4.793, "c": 7.506, "beta": 112.53}, "sites": [["Cu", "4e", 0.1459, 0.0398, 0.42], ["P", "4e", 0.2448, 0.7202, 0.6996], ["P", "4e", 0.4072, 0.1164, 0.0807]], "relaxed_in": "r²SCAN", "starting_structure": "a measured one from the Crystallography Open Database"}, "values": {"band_gap_by_the_optimally_tuned_hybrid_in_eV": 1.38, "excess_of_the_least_direct_gap_over_the_band_gap_by_the_optimally_tuned_hybrid_in_eV": 0.04, "tuned_share_of_exact_exchange_at_short_range_in_%": 18.2, "spread_of_the_Wannier_function_that_it's_tuned_on_in_Å²": 2.14}, "notes_on_the_results": {"notes": ["At long range the share is 6.9%, the inverse of the electronic permittivity, which by perturbation theory in r²SCAN is 14.5, the mean of the principal values 13.9, 14.6 and 15.1.", "The share at short range was tuned on a Wannier function of the topmost isolated valence bands (10.5 per formula unit). Of the functions nearest to P, which make up 70% of the levels near the valence top, it had the highest mean level in a first trial. Its centre is 0.71 Å from P and 1.61 Å from Cu, and its spread is 2.14 Å².", "In exact theory, taking an electron out of the highest filled level costs just that level's depth. A solid's bands are too spread out to show whether a hybrid obeys this, so it is asked of the function. In a cell of 72 atoms, with 0.14 eV added for the hole's periodic images, taking the electron out cost 0.01 eV more than the depth at a share of 18%, and 0.10 eV less than the depth at a share of 23%. A straight line through those gives the tuned share, 18.2%. An error of a tenth in the images' term would move that by 0.6 points.", "Band gap in the tuned hybrid, with spin–orbit coupling: 1.38 eV, indirect, from a point near k = (0, 0.36, 0) to a point near k = (0.07, 0, 0.19). The least direct gap is 1.42 eV, at a point near k = (0, 0, 0.19). Without the coupling the band gap is the same. The change that the coupling makes was found on a coarser k-mesh. Here k is in the reciprocal axes of the conventional cell."]}, "run_times": {"this_calculation": ["Our DFT code, r²SCAN DFPT permittivity and Born charges with their ground state (12 atoms, 120 k-points, further k-points of its own for the field's response): 61 s on 16 vCPUs (AMD EPYC).", "pydefect, image-charge correction: 1 s on 4 vCPUs (AMD EPYC).", "Our DFT code, PBE-based global hybrid single point with band energies, 2 runs (12 atoms, bands at 10 k-points): 2.8 min (48 k-points) and 4.2 min (80 k-points) on 16 vCPUs (Intel Xeon).", "Our DFT code, range-separated hybrid single point, 2 runs (12 atoms): 33 s (48 k-points) and 84 s (80 k-points) on 16 vCPUs (Intel Xeon).", "Our DFT code, r²SCAN+SOC single point with band energies (12 atoms, 36 k-points, with a search for the band edges over many further k-points): 9 s on 16 vCPUs (Intel Xeon).", "Our DFT code, PBE-based global hybrid+SOC single point with band energies (12 atoms, 48 k-points, bands at 4 k-points): 9.1 min on 16 vCPUs (AMD EPYC)."]}}